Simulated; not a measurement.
{"formula": "SrMoO3", "space_group": "Ibam", "property": "Bader charges", "method": {"name": "r²SCAN+U (U = 2.7 eV on Mo), with Bader's analysis of the density", "program": "our DFT code", "known_error": "In our tests on over 100 crystals, our DFT code's and VASP's mean charges of an element differed by 0.01 e in the median, and by about 0.3 e at most, in perchlorates, where our DFT code's match a calculation with all the electrons."}, "notes": ["A Bader charge is not an oxidation state: in a salt it's usually smaller, and in an alloy it also counts how the atoms share the space.", "Our own script averages the atoms' charges, and gives any maximum of the density on a bond between two like atoms of a non-metal or metalloid to those atoms.", "The remaining notes are on the crystal's structure and ground state.", "The gap in r²SCAN+U may be too narrow, but a U on Mo or W can also open a gap in a crystal that is really a metal.", "r²SCAN+U can choose the wrong magnetic order, or give one to a crystal that really has none.", "With a U, an order of the d orbitals can distort a crystal far more than it really does."], "structure": {"cell": {"a": 5.675, "b": 5.718, "c": 7.932}, "sites": [["Sr", "4a", 0, 0, 0.25], ["Mo", "4d", 0.5, 0, 0], ["O", "4b", 0.5, 0, 0.25], ["O", "8j", 0.2133, 0.2048, 0]], "relaxed_in": "r²SCAN+U (U = 2.7 eV on Mo)", "starting_structure": "a calculated one from the Materials Project"}, "values": {"mean_charges_e": {"Sr": 1.63, "Mo": 2.33, "O": -1.32}, "mean_basin_volumes_Å3": {"Sr": 16.0, "Mo": 10.2, "O": 12.7}}, "ground_state": {"method": "r²SCAN+U", "program": "our DFT code", "energy_above_hull_meV_per_atom": 0, "magnetic_order": "antiferromagnetic"}, "notes_on_the_results": {"notes": ["The remaining notes are on the crystal's structure and ground state.", "The crystal's structure is within 0.1 Å of space group I4/mcm.", "The crystal's relaxation began in space group I4/mcm with 10 atoms in the primitive cell, and didn't keep that symmetry."]}, "run_times": {"this_property": ["Our DFT code, r²SCAN+U single point with Bader charges (20 atoms, 150 k-points, spin-polarised): 24 s on 16 vCPUs (AMD EPYC)."]}}